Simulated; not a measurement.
{"formula": "IrV2Te6", "space_group": "C2/m", "property": "Bader charges", "method": {"name": "r²SCAN, with Bader's analysis of the density", "program": "our DFT code", "known_error": "In our tests on over 100 crystals, our DFT code's and VASP's mean charges of an element differed by 0.01 e in the median, and by about 0.3 e at most, in perchlorates, where our DFT code's match a calculation with all the electrons."}, "notes": ["Sites are numbered by element in the order of the structure's list, and are given only where an element's atoms differ by 0.05 e or more.", "A Bader charge is not an oxidation state: in a salt it's usually smaller, and in an alloy it also counts how the atoms share the space.", "Our own script averages the atoms' charges, and gives any maximum of the density on a bond between two like atoms of a non-metal or metalloid to those atoms.", "Electrons between the atoms, as in an electride, count as an atom's unless the density has a maximum there.", "The values leave out spin–orbit coupling.", "The remaining notes are on the crystal's structure and ground state.", "r²SCAN can give a metal moments that are too large, or that the real one lacks, and can choose the wrong order."], "structure": {"cell": {"a": 19.726, "b": 4.029, "c": 5.644, "beta": 90.32}, "sites": [["Ir", "2a", 0, 0, 0], ["V", "4i", 0.3304, 0, 0.4902], ["Te", "4i", 0.1168, 0, 0.7666], ["Te", "4i", 0.2143, 0, 0.2287], ["Te", "4i", 0.4545, 0, 0.7229]], "relaxed_in": "r²SCAN", "starting_structure": "a calculated one from the Open Quantum Materials Database"}, "values": {"mean_charges_e": {"Ir": -0.31, "V": 1.1, "Te": -0.32}, "charges_of_unlike_sites_e": {"Te1": -0.34, "Te2": -0.63, "Te3": 0.02}, "mean_basin_volumes_Å3": {"Ir": 20.6, "V": 11.8, "Te": 30.0}}, "ground_state": {"method": "r²SCAN", "program": "our DFT code", "energy_above_hull_meV_per_atom": 98, "magnetic_order": "antiferromagnetic"}, "run_times": {"this_property": ["Our DFT code, r²SCAN single point with Bader charges (18 atoms, 200 k-points, spin-polarised): 67 s on 16 vCPUs (AMD EPYC)."]}}